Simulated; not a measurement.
{"formula": "AmTiSbO6", "space_group": "P312", "property": "refractive index and optical absorption", "method": {"name": "r²SCAN by independent particles, moved to HSE06's gap, without excitons, local fields, phonons or spin–orbit coupling", "program": "dft", "known_error": "In our test on PbTe, whose gap spin–orbit coupling nearly closes, this method falsely made it a solar cell of 28% efficiency."}, "notes": ["Spin–orbit coupling, which is left out, splits a partly filled f shell, and may change the gap and this spectrum markedly.", "The onsets share the error of HSE06's gap. We have no test on such magnets, and in our tests on four magnetic dioxides of actinides HSE06 missed the measured gap by 0.3 eV on average.", "Coordinates of k are in the reciprocal axes of the conventional cell.", "The remaining notes are on the crystal's structure and ground state.", "Nearly all the compounds of Am from which the hull is built are copies of like elements' compounds, so a missing competing phase is likelier than usual.", "A partly filled 5f shell has several states in r²SCAN, and a calculation can end in one that is up to 0.1 eV per atom above the lowest, with another gap and another ranking of the magnetic orders. In our tests against measurement, r²SCAN bound trivalent americium too weakly, by about 0.8 eV for each Am atom, and tetravalent by 0.4. So it can make americium divalent where it really isn't.", "The ground state's moments on americium are the spins alone, without the orbital moments that spin–orbit coupling brings. In trivalent americium, the usual kind, the orbital moment cancels the spin, so americium may really have no moment.", "r²SCAN puts the filled 5f levels of americium too high and the empty ones too low, so the real gap may be much wider than r²SCAN's, as it was by 1.5 to 2 eV in our tests of three dioxides.", "The ground state's two gaps alone don't show whether spin–orbit coupling has inverted the bands.", "With spin–orbit coupling a gap in r²SCAN is usually too narrow, unless the bands are inverted, so it needn't be nearer the real one than the gap without.", "r²SCAN can choose the wrong magnetic order, or give one to a crystal that really has none."], "caution": "Some of these results are doubtful; see the notes after them.", "values": {"refractive_index_at_long_wavelengths": 2.01, "electronic_permittivity": 4.05, "refractive_index_at_589_nm": 2.07, "refractive_index_at_589_nm_by_polarisation": {"across c": 2.08, "along c": 2.04}, "birefringence_at_long_wavelengths": 0.053, "birefringence_at_589_nm": 0.056, "abbe_number": 22, "onset_of_direct_absorption_at_1_per_μm_eV": 3.17, "onset_above_band_gap_eV": 0.09, "onset_of_direct_absorption_at_10_per_μm_eV": 3.28, "direct_absorption_at_589_nm_per_μm": 0, "efficiency_of_an_ideal_solar_cell_0.5_μm_thick_by_direct_absorption_percent": 2.3}, "structure": {"cell": {"a": 5.206, "c": 5.043}, "sites": [["Am", "1a", 0, 0, 0], ["Ti", "1d", "1/3", "2/3", 0.5], ["Sb", "1f", "2/3", "1/3", 0.5], ["O", "6l", 0.0019, 0.3695, 0.2846]], "relaxed_in": "r²SCAN", "starting_structure": "a calculated one, made by putting other elements into a structure from the Materials Project or the Crystallography Open Database, with its cell estimated from like compounds, by learned potentials and a fit to DFT's volumes"}, "ground_state": {"method": "r²SCAN", "program": "dft", "energy_above_hull_meV_per_atom": 21, "magnetic_order": "ferromagnetic", "kind_of_order_is_decided_in_this_method": false}, "notes_on_the_results": {"notes": ["Spin–orbit coupling takes much of r²SCAN's gap, so this spectrum, which lacks it, may be far from the real one.", "Every transition is moved up by 2.51 eV, which makes the least direct gap 3.17 eV, as in HSE06. The band gap in HSE06 is 3.09 eV, and without phonons nothing is absorbed between the two.", "The transition across r²SCAN's least direct gap, at a point near k = (0.48, 0.04, 0.22), is weak: its Kane energy 2|p|²/m is 0.01 eV, as a mean over polarisations (0.02 across c and 0.00 along c). No transition at that point up to 3.0 eV higher has a mean Kane energy of 1 eV.", "Up to 10 eV, the mean ε₂, smoothed by 0.1 eV, has 6 peaks, of which the lowest in energy and the most prominent are 1.2 at 3.3 eV, 1.4 at 4.8 eV, 5.0 at 7.0 eV and 5.8 at 9.7 eV.", "Sunlight (AM1.5G) offers 1.4 mA/cm² above the band gap of 3.09 eV, of which a film 500 nm thick on a mirror, with no reflection at its front, absorbs 0.9 by direct transitions. With only the radiative loss of a perfect absorber with that gap, a film's efficiency would be 2.3%. That is as uncertain as the absorption near the edge.", "The shift exceeds the gap that it corrects, so the strength of the absorption near the edge is uncertain. Where that absorption is strong, the index is uncertain too, even at long wavelengths. In a magnet one shift for all transitions is crude, and those within an ion's own shell, which colour many such crystals, are missing. Its magnetic order, with its orbitals, has less symmetry than the given structure, and so adds to any difference between polarisations. Domains, or warmth, would average that part out. With Am, spin–orbit coupling could lower the edge by anything from almost nothing to about 1.2 eV, and no value from this spectrum is corrected for that. If p, d or f levels of Am and Sb form a band edge, spin–orbit coupling mixes them, which can brighten a weak or forbidden transition, though not one that parity forbids. r²SCAN misplaces the f levels of Am, so the transitions from or to them are unreliable.", "The order of its spins splits polarisations that the given structure makes alike, so the spread of the onsets is unsure, and the birefringence may owe something to that order.", "The remaining notes are on the crystal's structure and ground state.", "The magnetic order is undecided, since the lowest states are too close to rank with confidence.", "A distortion to a lower symmetry strains the crystal by up to 1.3% and shifts atoms by up to 0.03 Å, which is averaged out in the structure that is given."]}, "run_times": {"this_property": ["HSE06 single point with band energies, 2 runs (9 atoms, 4×4×4 k-mesh, bands at 2 k-points, spin-polarised): 1.7 to 3.3 min each on 16 vCPUs.", "PBEsol+U single point, 2 runs (9 atoms, 3×3×3 k-mesh, spin-polarised): 8 to 13 s each on 4 vCPUs (AMD EPYC).", "PBEsol+U search for the lowest filling of the orbitals (9 atoms, 3×3×3 k-mesh, spin-polarised, light settings): 28 s on 4 vCPUs (AMD EPYC).", "r²SCAN single point with independent-particle optics, 2 runs (9 atoms, 320 k-points, spin-polarised): 43 s (1 k-point for the optics, 30 empty bands) and 3.7 min (44 empty bands, k·p interpolation between the k-points) on 16 vCPUs (AMD EPYC).", "Together these used 2.6 vCPU-hours."]}}